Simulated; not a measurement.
{"formula": "Na5Ce3Se8", "space_group": "R-3m", "property": "a calculation that gave no result", "of": {"calculation": "magnetocrystalline anisotropy", "settings": {"functional": "r2SCAN", "self-consistent": false}}, "method": {"name": "magnetocrystalline anisotropy, for the crystal as relaxed in r²SCAN+rVV10", "program": "dft"}, "notes": ["The remaining notes are on the crystal's structure and ground state.", "r²SCAN leaves the 4f electron of trivalent Ce at the Fermi level, which can make an insulator a metal. A partly filled 4f shell has several states in r²SCAN, and a calculation can end in one that is up to 0.1 eV per atom above the lowest.", "r²SCAN+rVV10 can give a metal moments that are too large, or that the real one lacks, and can choose the wrong order."], "caution": "The crystal's structure or ground state is in some doubt; see the notes after the results.", "structure": {"cell": {"a": 8.441, "c": 20.347}, "sites": [["Na", "3a", 0, 0, 0], ["Na", "3b", 0, 0, 0.5], ["Na", "9d", 0.5, 0, 0.5], ["Ce", "9e", 0.5, 0, 0], ["Se", "6c", 0, 0, 0.2533], ["Se", "18h", 0.1609, 0.8391, 0.589]], "relaxed_in": "r²SCAN+rVV10", "starting_structure": "a calculated one from the Alexandria database"}, "ground_state": {"method": "r²SCAN+rVV10", "program": "dft", "energy_above_hull_meV_per_atom": 15, "magnetic_order": "ferromagnetic", "kind_of_order_is_decided_in_this_method": false}, "notes_on_the_results": {"notes": ["The anisotropy is not settled, since the spins' response to spin–orbit coupling could not be solved.", "The remaining notes are on the crystal's structure and ground state.", "The magnetic order is undecided, since the lowest states are too close to rank with confidence."]}, "run_times": {"this_calculation": ["r²SCAN single point with force-theorem magnetic anisotropy, stopped by an error (16 atoms, 98 k-points, spin-polarised): 1.8 min on 16 vCPUs (Intel Xeon)."]}}